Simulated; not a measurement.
{"formula": "YbCr2Si2", "space_group": "I4/mmm", "property": "magnetic moments under pressure", "method": {"name": "r²SCAN, from cells of slightly less and more volume with the shape and atoms relaxed, at 0 K", "program": "dft", "known_error": "In our tests of r²SCAN on three strongly magnetic metals, the net moment's fall with pressure was within 12% of the measured one in two of them, but three times too small in YFe₂, and in 29 crystals whose d ln m/d ln V was 1 or more, another meta-GGA found no magnetic order in half, and typically differed by a factor of two in the rest."}, "notes": ["r²SCAN can give V, Cr or Mn moments that are too large, or that the real metal lacks, and may then make it far too soft. In one test, on ten metals in which a third or more of the atoms were of those elements and had at least 1 μB, three bulk moduli were 24 to 43% below the measured ones, and the rest within 18%.", "The values leave out spin–orbit coupling.", "The remaining notes are on the crystal's structure and ground state.", "r²SCAN binds trivalent Yb too weakly, by about 0.6 eV for each Yb atom beyond its usual error, and divalent YbCl₂ by 0.4, in our tests against measurement. It also puts Yb's filled 4f levels too high, which narrows the gap of a compound of divalent Yb or closes it.", "r²SCAN can give a metal moments that are too large, or that the real one lacks, and can choose the wrong order.", "r²SCAN's large moments on Cr made several metals' volumes over 5% too large in our tests."], "caution": "The crystal's structure or ground state is in some doubt; see the notes after the results.", "structure": {"cell": {"a": 3.955, "c": 10.826}, "sites": [["Yb", "2a", 0, 0, 0], ["Cr", "4d", 0, 0.5, 0.25], ["Si", "4e", 0, 0, 0.3908]], "relaxed_in": "r²SCAN", "starting_structure": "a calculated one from the Materials Project"}, "values": {"log_moment_slope_with_log_volume": 0.91, "hydrostatic_bulk_modulus_GPa": 86.5}, "ground_state": {"method": "r²SCAN", "program": "dft", "energy_above_hull_meV_per_atom": 0, "magnetic_order": "ferrimagnetic"}, "notes_on_the_results": {"notes": ["With 2% less and more volume (steps of 0.02 in ln V), and the shape and atoms relaxed, in the same magnetic order, the pressure changes by +1.80 and −1.66 GPa, which is a bulk modulus of 86.5 GPa. Each 1% of volume changes a by 0.39% and c by 0.22%.", "The integral of the spin density's size, which is 1.49 μB per atom, changes by −1.88% when squeezed and by +1.75% when stretched, so d ln m/d ln V is 0.91. The net moment changes by +0.004 and −0.005 μB per formula unit.", "The remaining notes are on the crystal's structure and ground state.", "Spin–orbit coupling takes the ground state's density of states at the Fermi level from 0.98 to 1.57 per eV per atom. So large a change may come from a sharp peak, and is then unreliable."]}, "run_times": {"this_property": ["r²SCAN relaxation in a fixed cell, 5 runs (5 atoms, 972 k-points, spin-polarised): from 42 s (1 step) to 77 s (3 steps) on 16 vCPUs (AMD EPYC), summing to 5.0 min."]}}